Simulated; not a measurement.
{"formula": "NH4Cl", "space_group": "P-43m", "property": "relaxed structure and ground state", "method": {"name": "r²SCAN", "program": "dft", "in_general": "The crystal is relaxed with density functional theory in a plane-wave PAW code, using r²SCAN, a meta-GGA functional, with spin. DFT starts from a learned potential's guess (PET-MAD or PET-OMat) where that lies near the starting structure, and from the starting structure too where the guess goes far. A few collinear magnetic orders are tried wherever a moment survives, and the relaxation keeps the starting symmetry unless such an order lowers it. All this is at 0 K, for perfectly ordered crystals, without zero-point energy, spin–orbit coupling, a Hubbard U or long-range dispersion forces.", "caveats": ["At room temperature it is cubic, with its NH₄ ions in two orientations at random. This is the cubic form that it takes when cold, in which they all have the same."]}, "values": {"volume_Å3_per_atom": 9.38, "density_g_per_cm3": 1.58, "formation_energy_eV_per_atom": -0.664, "cohesive_energy_eV_per_atom": 3.24, "band_gap_eV": 5.72, "least_direct_gap_eV": 5.72, "magnetic_order": "none"}, "structure": {"cell": {"a": 3.832}, "sites": [["N", "1a", 0, 0, 0], ["H", "4e", 0.1555, 0.1555, 0.1555], ["Cl", "1b", 0.5, 0.5, 0.5]], "relaxed_in": "r²SCAN", "starting_structure": "a calculated one from the Materials Project", "before_relaxation": {"space_group": "P-43m", "cell": {"a": 3.809}, "sites": [["N", "1a", 0, 0, 0], ["H", "4e", 0.1567, 0.1567, 0.1567], ["Cl", "1b", 0.5, 0.5, 0.5]]}}, "notes_on_the_results": {"notes": ["Relaxed NH₄Cl: space group P-43m, 6 atoms in the primitive cell, 9.38 Å³ per atom, 1.58 g/cm³", "Neighbours: N has 4 H at 1.03 Å. H has 1 N at 1.03 Å, and faces 1 Cl at 2.29 Å (N–H···Cl 180°). Cl has 4 H at 2.29 Å.", "The strongest bonds, judged by their lengths, form separate NH₄ groups and single Cl atoms, and the shortest contact between those is H–Cl at 2.29 Å. Between atoms other than H it is N–Cl at 3.32 Å.", "Formation energy: −0.664 eV per atom, from N₂ molecules, H₂ molecules and Cl₂ molecules.", "Magnetism: no moments survive from a start with parallel spins.", "Band gap (r²SCAN): 5.72 eV, direct, at Γ."]}, "run_times": {"this_calculation": ["r²SCAN single point (6 atoms, 256 k-points, spin-polarised): 6 s on 4 vCPUs (Intel Xeon).", "r²SCAN relaxation, 2 runs (6 atoms): 4 s (256 k-points, 6 steps) and 5 s (686 k-points, 2 steps) on 4 vCPUs.", "r²SCAN single point with band energies, 2 runs (6 atoms, 256 k-points): 4 s (bands at 20 k-points) and 6 s (bands at 72 k-points) on 4 vCPUs (Intel Xeon).", "Together these used 1.7 vCPU-minutes."]}}